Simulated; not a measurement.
{"formula": "Bi2PdZrO6", "space_group": "C2", "property": "point defect", "of": {"defect": "Bi on Pd's site"}, "method": {"name": "r²SCAN supercell at one k-point, searched from several starting structures in PBEsol, corrected for its size, and set against HSE06's band edges", "program": "VASP 6.6.1, with our DFT code for the band edges and the permittivity, and pydefect 0.10.1 for the correction"}, "notes": ["Charges from +3 to +1 were calculated, in a supercell of 60 atoms whose images lie 10.0 Å apart. There, at one mean-value k-point, away from Γ, VASP relaxed ten defect structures with PBEsol, and then, with r²SCAN, the best at each charge that the defect held. A relaxation stops, often at its first step in the second functional, once it is predicted to gain under 4 meV more in the first or 8 meV in the second, and that gain is counted. One that runs out of steps may have up to 50 meV left. The size correction (after Kumagai and Oba) uses a static permittivity of 28 to 106 by axis.", "Only the nearest neighbours are listed, so longer bonds may be left out. In such a compound of Bi and Pd, HSE06's gap may be too wide as well as too narrow, and the levels' depths err with it. The edges' error also passes into the formation energies of charged states, and of those with a shallow or localised carrier.", "The remaining notes are on the crystal's structure and ground state.", "In our tests on compounds of Rh, Ir, Pd, Pt or Au with oxygen or a halogen, the gap in r²SCAN was typically 30 to 50% narrower than HSE06's, which may itself be too wide."], "caution": "Some of these results are doubtful; see the notes after them.", "structure": {"cell": {"a": 10.788, "b": 5.558, "c": 5.013, "beta": 109.64}, "sites": [["Bi", "4c", 0.2418, 0, 0.7317], ["Pd", "2a", 0, 0.9525, 0], ["Zr", "2b", 0, 0.4407, 0.5], ["O", "4c", 0.0864, 0.6979, 0.3004], ["O", "4c", 0.0894, 0.1953, 0.3003], ["O", "4c", 0.181, 0.3901, 0.813]], "relaxed_in": "r²SCAN", "starting_structure": "a calculated one from the Alexandria database"}, "values": {"host_band_gap_eV": 2.62, "stable_charges": [1], "further_charges_may_be_stable": true, "transition_levels": [], "formation_energy_with_fermi_level_at_valence_band_top_eV": {"+1": -0.33}, "formation_energy_with_fermi_level_in_mid_gap_eV": 0.98, "growth_for_these_energies": {"favours_the_defect": "most", "chemical_potentials_from_elements_at_0_K_eV": {"Bi": -1.29, "Pd": 0.0}, "in_equilibrium_with": ["the phases into which the crystal would decompose, in its place", "elemental Pd", "solid Bi₂PdO₄ from the Materials Project", "solid Bi₂O₃ from the Materials Project"]}, "opposite_growth": {"chemical_potentials_from_elements_at_0_K_eV": {"Bi": -1.61, "Pd": -0.07}, "in_equilibrium_with": ["the phases into which the crystal would decompose, in its place", "O₂ gas at 1000 K and 1 bar", "solid Bi₂PdO₄ from the Materials Project", "solid PdO from the Materials Project"], "adds_to_formation_energy_eV": 0.25}}, "ground_state": {"method": "r²SCAN", "program": "our DFT code", "energy_above_hull_meV_per_atom": 109, "magnetic_order": "none"}, "notes_on_the_results": {"notes": ["Aligned by the mean electrostatic potential, HSE06's valence-band top lies 0.71 eV below r²SCAN's, and its conduction-band bottom 0.50 eV above r²SCAN's, whose gap is 1.41 eV with the supercell's settings. These values leave out spin–orbit coupling, which narrows the ground state's gap by 0.09 eV. Unless it is said below, a deep level stays put while those edges move, so its depth changes by that edge's shift.", "It isn't known whether the defect can turn negative.", "At a charge of +1, it has 4 O at 2.12 to 2.40 Å, where Pd had 4 O at 2.01 to 2.05 Å, and lies 0.7 Å off the site. At a charge of 0 the defect has the localised electron. 56% of its orbital is on one Pd, with 26% in all on four O nearby. The Pd's 4 bonds to O, of 2.01 to 2.06 Å, lengthen by 0.14 Å.", "These energies put the crystal 109 meV per atom above its competing phases of other formulas, so it is taken as level with them, which narrows the chemical potentials' range or fixes them.", "The following capture's numbers are only for information, and aren't settled, since the energy of one of its two charges isn't. At a charge of 0 the defect can capture a hole from the valence-band top, which frees 2.05 eV. The atoms then move, by 3.8 amu^½ Å in mass-weighted distance, and give 0.83 eV to phonons, so the emission peaks at 1.22 eV. Of that relaxation, 0.23 eV is the correction for the cell's size, mostly for the ions' polarisation beyond it. The motion and its forces are only those within the cell. By the forces that set off that motion, the phonons' mean energy is 52 meV, and so the Huang–Rhys factor is 16. That makes the band 0.49 eV wide at half its height in the cold, and 0.56 eV at 300 K. The two states' parabolas cross 0.45 eV up, which is the classical barrier to capture without light. Any error in HSE06's gap passes into these energies.", "No run was made at a negative charge, since the search stops where PBEsol shows no level of the defect's own for more electrons, so such a state isn't ruled out.", "An electron traps itself beside it by 0.57 eV, and in the perfect crystal by 0.43 eV, so the defect hardly binds it, and the energy and levels at a charge of 0 aren't counted.", "These numbers aren't settled, and are only for information. With the Fermi level at the valence-band top, the formation energy came out at 1.72 eV at a charge of 0. A localised carrier's energy is from an orbital of the distorted cell without it, and moves with its band edge from r²SCAN to HSE06. Counted from the valence-band top, the runs put the level (+1/0) at 2.05 eV.", "O₂ is taken as no richer than at 1000 K and 1 bar, and all else is at 0 K. With the Fermi level less than 0.33 eV above the valence-band top its energy is below zero, so it would form until it had pushed the Fermi level back. No growth is in equilibrium with so unstable a crystal. Its own atoms' chemical potentials are on average 0.11 eV higher than those that are used, and one element's may be many times that, which would shift the formation energies, but not the levels."], "on_the_method": {"known_error": "This sort of defect wasn't checked systematically, but donors' levels deeper than 0.1 eV were 0.4 eV from measured ones on average, and anion vacancies' 0.6 eV; formation energies were 0.5 eV off for Schottky and Frenkel pairs, nearly all in halides, and a like calculation of neutral oxygen vacancies was 0.8 eV off."}}, "run_times": {"this_property": ["Our DFT code, r²SCAN single point (10 atoms, 72 k-points): 8 s on 4 vCPUs (Intel Xeon).", "Our DFT code, HSE06 single point with band energies (10 atoms, 135 k-points, bands at 6 k-points): 1.9 min on 16 vCPUs (AMD EPYC).", "Our DFT code, r²SCAN single point with band energies (10 atoms, 135 k-points, bands at 4 k-points): 17 s on 4 vCPUs (Intel Xeon).", "Our DFT code, r²SCAN DFPT Γ-point phonons, permittivity and Born charges with their ground state (10 atoms, 120 k-points, further k-points of its own for the field's response): 79 s on 16 vCPUs (AMD EPYC).", "Our DFT code, r²SCAN DFPT Γ-point phonons with their ground state (10 atoms, 480 k-points): 2.1 min on 16 vCPUs (Intel Xeon).", "pydefect, finite-size charge corrections, 18 runs: 2 to 3 s each on 4 vCPUs (AMD EPYC), summing to 49 s.", "Its runs, timed or not, include those on the perfect crystal, and any on an element, but not those behind its hull of competing phases."]}}